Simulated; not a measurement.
{"formula": "Hg3Se2Br2", "space_group": "C2/m", "property": "relaxed structure and ground state", "method": {"name": "OFR2", "program": "VASP 6.6.1", "in_general": "The crystal is relaxed with density functional theory in VASP, a plane-wave PAW code, using OFR2, a meta-GGA functional that takes the density's Laplacian in place of the orbitals' kinetic energy, with spin. DFT starts from a learned potential's guess (PET-MAD or PET-OMat) where that lies near the starting structure, and from the starting structure too where the guess goes far. A few collinear magnetic orders are tried wherever a moment survives, and the relaxation keeps the starting symmetry unless such an order lowers it. All this is at 0 K, for perfectly ordered crystals, without zero-point energy, spin–orbit coupling, a Hubbard U or long-range dispersion forces. VASP gives the energies, forces and stresses, and our own optimiser moves the atoms and the cell, with the stress corrected for the finite cutoff. In our tests 14 of 17 magnets with up to four atoms gave a result, for 4 to 38 core-hours each, and most larger ones hadn't after three hours on 16 CPUs. Its stress missed its energy's slope by enough to move the volumes of elemental H, Mn and Fe by 4 to 5%, and its forces on Zr were noisy by up to 0.08 eV/Å. Two elements that it doesn't take here converged in it to energies that seem too low by over 0.1 eV per atom, and a compound could do the same.", "caveats": ["In our tests this functional took one or more elements, which it isn't run on, to energies that seem too low by over 0.1 eV per atom. A compound could do the same."]}, "structure": {"cell": {"a": 17.513, "b": 9.329, "c": 9.896, "beta": 90.68}, "sites": [["Hg", "4e", 0.25, 0.25, 0], ["Hg", "4g", 0, 0.2371, 0], ["Hg", "4i", 0.2264, 0, 0.2871], ["Hg", "4i", 0.471, 0, 0.7265], ["Hg", "8j", 0.1226, 0.225, 0.7037], ["Se", "8j", 0.0203, 0.2321, 0.2531], ["Se", "8j", 0.2341, 0.2674, 0.2534], ["Br", "4i", 0.1177, 0, 0.5063], ["Br", "4i", 0.1271, 0, 0.9756], ["Br", "4i", 0.3766, 0, 0.4709], ["Br", "4i", 0.3769, 0, 0.0221]], "relaxed_in": "OFR2", "starting_structure": "a measured one from the Crystallography Open Database", "before_relaxation": {"space_group": "C2/m", "cell": {"a": 17.529, "b": 9.408, "c": 9.775, "beta": 90.49}, "sites": [["Hg", "4e", 0.25, 0.25, 0], ["Hg", "4g", 0, 0.2354, 0], ["Hg", "4i", 0.227, 0, 0.2855], ["Hg", "4i", 0.4751, 0, 0.7295], ["Hg", "8j", 0.124, 0.2236, 0.7012], ["Se", "8j", 0.0182, 0.2355, 0.2549], ["Se", "8j", 0.2347, 0.264, 0.254], ["Br", "4i", 0.1176, 0, 0.51], ["Br", "4i", 0.1259, 0, 0.9776], ["Br", "4i", 0.3757, 0, 0.4783], ["Br", "4i", 0.3769, 0, 0.025]]}}, "values": {"volume_Å3_per_atom": 28.87, "density_g_per_cm3": 7.56, "formation_energy_eV_per_atom": -0.397, "band_gap_eV": 1.45, "least_direct_gap_eV": 1.54, "magnetic_order": "none"}, "measured": ["Measured at an unlisted temperature: a = 17.529 Å, b = 9.408 Å, c = 9.775 Å and β = 90.49° (Journal of Alloys and Compounds 365, 121, 2004; COD 1532891). The relaxed volume is 0.3% larger. In the measured cell, the relaxed fractional coordinates put every atom within 0.08 Å of its measured place."], "notes_on_the_results": {"notes": ["Relaxed Hg₃Se₂Br₂: space group C2/m, 28 atoms in the primitive cell, 28.87 Å³ per atom, 7.56 g/cm³", "Neighbours: Hg1 and Hg2 have 2 Se at 2.53 Å (178 to 180° apart) and 4 Br at 3.15 to 3.27 Å. Hg3 and Hg5 have 2 Se at 2.52 to 2.54 Å (160 to 163° apart), 4 Br at 2.87 to 3.74 Å and 4 Hg at 3.66 to 3.70 Å. Hg4 has 2 Se at 2.51 Å (169° apart) and 4 Br at 3.01 to 3.62 Å. Se1 and Se2 have 3 Hg at 2.51 to 2.54 Å. Br1 has 3 Hg (2 at 2.87 and 1 at 2.90 Å). Br2 has 7 Hg at 3.15 to 3.52 Å. Br3 has 5 Hg at 3.01 to 3.33 Å. Br4 has 9 Hg at 3.23 to 3.74 Å.", "Formation energy: −0.397 eV per atom, from solid Hg (space group R-3m), trigonal Se (space group P3_121) and solid Br₂ (space group Cmce).", "Magnetism: no moments survive from a start with parallel spins.", "Band gap (OFR2): 1.45 eV, indirect, from the zone-boundary point k = (1, 0, 0) to Γ. The least direct gap is 1.54 eV, at Γ. Here k is in the reciprocal axes of the conventional cell."]}, "run_times": {"this_calculation": ["VASP, OFR2 single point (28 atoms, 6 k-points, spin-polarised, light settings): 7.6 min on 16 vCPUs (AMD EPYC).", "The learned potential PET-OMat, finite-difference Hessian to precondition DFT's relaxation, 2 runs (28 atoms): 12 s each on 4 vCPUs (AMD EPYC).", "VASP, OFR2 relaxation (28 atoms, 6 k-points, 5 steps): 45 min on 16 vCPUs (AMD EPYC).", "VASP, OFR2 relaxation (28 atoms, 36 k-points, 6 steps): 32 min on 32 vCPUs (AMD EPYC).", "VASP, OFR2 single point with band energies (28 atoms, 18 k-points, bands at 60 k-points): 39 min on 16 vCPUs (AMD EPYC).", "Together these used 42 vCPU-hours."]}}